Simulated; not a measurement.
{"material": "an amorphous solid of 49.3% PbO, 50.7% SiO₂ by moles", "nominal_atomic_percent": {"O": 60.12, "Pb": 19.65, "Si": 20.23}, "how_its_cells_were_made": "The learned potential PET-MAD-S 1.6 cooled 6 melts of about 99 atoms (starting temperature 3600 to 4400 K) at 78 to 96 K/ps, with its pressure corrected to DFT's, to 45% of their starting temperature, and then to 300 K in a few ps. VASP, in r²SCAN+rVV10 without spin, then relaxed each glass's atoms and volume at 0 K. Springs kept the hot anions from pairing. So fast a quench leaves more disorder than a real glass has, and the composition may really crystallise or unmix.", "cell": "Number 6 of 6. One cell's values scatter about the glass's.", "atoms_in_the_cell": {"O": 60, "Pb": 20, "Si": 20}, "structure": {"method": "A learned potential's quench, last relaxed in r²SCAN+rVV10 by our DFT code.", "cubic_cell_side_angstrom": 11.859, "positions_angstrom": {"O": [[10.33, 11.24, 4.89], [5.18, 6.9, 2.89], [6.88, 10.52, 8.46], [7.38, 5.53, 6.53], [5.99, 2.72, 10.24], [3.11, 0.52, 6.2], [10.14, 7.65, 2.86], [8.88, 5.68, 8.74], [2.87, 4.54, 3.9], [10.64, 3.04, 8.97], [7.34, 6.65, 1.36], [0.63, 3.15, 4.82], [7.21, 8.2, 10.98], [10.01, 0.99, 2.71], [6.21, 4.5, 2.43], [3.26, 3.92, 6.79], [0.3, 6.26, 0.96], [3.76, 9.27, 2.84], [1.28, 3.29, 8.39], [7.58, 3.49, 8.19], [2.98, 0.05, 1.48], [4.26, 0.07, 3.83], [3.44, 1.89, 8.5], [5.92, 8.85, 1.38], [6.25, 1.29, 7.91], [6.16, 5.66, 8.85], [8.25, 1.38, 9.52], [0.53, 8.73, 4.87], [3.41, 4.39, 9.47], [7.48, 6.19, 3.99], [6.11, 1.91, 3.1], [0.07, 6.2, 4.61], [1.95, 7.31, 3.12], [5.94, 9.17, 4.1], [2.08, 8.84, 8.74], [3.11, 9.98, 11.0], [5.91, 11.36, 6.09], [2.32, 6.97, 5.83], [10.94, 11.69, 8.4], [1.76, 11.7, 8.32], [1.3, 8.07, 11.14], [0.35, 3.73, 10.93], [0.59, 10.48, 10.28], [10.91, 8.57, 0.48], [11.27, 7.27, 7.42], [8.48, 9.06, 1.29], [4.37, 11.35, 8.27], [10.44, 10.28, 2.42], [1.71, 11.26, 3.63], [8.12, 11.16, 3.55], [5.92, 11.04, 11.13], [2.55, 1.98, 3.37], [10.22, 2.43, 0.51], [7.37, 3.66, 4.62], [0.54, 1.3, 10.06], [1.02, 3.89, 2.29], [8.39, 3.04, 2.24], [8.1, 0.77, 0.85], [10.97, 6.67, 10.46], [9.6, 5.11, 5.1]], "Pb": [[6.34, 11.69, 2.08], [0.54, 2.15, 0.77], [1.81, 9.67, 1.85], [9.7, 7.76, 8.95], [0.55, 10.95, 5.62], [3.95, 0.25, 11.18], [5.44, 9.16, 9.9], [5.21, 4.78, 10.63], [4.83, 1.81, 5.24], [9.86, 4.46, 10.72], [9.61, 1.46, 7.68], [10.73, 5.41, 2.66], [1.49, 6.82, 8.14], [4.07, 5.52, 5.53], [8.14, 11.26, 10.74], [2.47, 5.68, 1.7], [7.61, 9.96, 5.37], [10.32, 7.77, 5.37], [3.91, 10.15, 5.18], [11.54, 4.5, 6.27]], "Si": [[1.31, 7.31, 4.58], [2.94, 3.45, 8.28], [11.79, 7.35, 11.69], [10.01, 8.84, 1.81], [5.93, 11.56, 7.72], [7.48, 5.14, 8.13], [9.16, 1.78, 1.53], [6.56, 6.06, 2.65], [1.82, 9.36, 10.24], [7.01, 3.21, 3.07], [5.18, 8.56, 2.8], [1.74, 3.38, 3.7], [6.94, 2.25, 9.06], [0.28, 2.86, 9.58], [9.74, 11.4, 3.41], [3.13, 0.48, 7.79], [2.86, 0.41, 3.05], [0.42, 11.73, 9.25], [8.0, 5.09, 5.11], [7.25, 8.17, 0.7]]}}, "density": {"method": "The volume that VASP's r²SCAN+rVV10 gave after the learned potential's quench.", "known_error": "It was 4% from the measured density (root mean square) in 45 oxide glasses and dense films.", "g_per_cm3": 5.64}, "thermal_conductivity": {"method": "Calculated by the harmonic theory of Allen and Feldman, in r²SCAN+rVV10 without spin, by our plane-wave PAW DFT code. That relaxed the cell's atoms again at its volume, to 0.003 eV/Å, and found its force constants by perturbation theory, at 500 eV and Γ. They were interpolated to 4×4×4 wavevectors, with the long-ranged forces of the Born charges. A mode's diffusivity sums its couplings to the others by the heat flux, and we gave that sum's delta function a Gaussian's standard deviation of 1.1 meV, which is four spacings of the lower half of the modes. The modes have Bose–Einstein statistics, and the structure is frozen at every temperature. Anharmonicity, the long free paths of sound waves, any electrons' heat and a film's interfaces are left out.", "known_error": "It usually reads low, and it failed its check on films. For about 55 bulk oxide glasses at room temperature, it gave a median 0.8 of the measured value, and 0.65 to 1.1 for eight in ten. About a quarter of those were measured as diffusivities, which we multiplied by our own heat capacities. For 19 oxide and nitride films the median was 0.8 too, but that range was 0.5 to 1.6, and it predicted the changes between one laboratory's films no better than assuming none. In–Zn and In–Ga–Zn oxides read 0.45 to 0.75, and no oxide of Hf or Zr could be checked. Other temperatures are nearly unchecked, and the cold values can be much lower still, as Si₃N₄'s was at 100 K.", "at_300_k_w_per_m_k": 0.39, "along_x_y_and_z_at_300_k_w_per_m_k": [0.374, 0.447, 0.349], "by_temperature_w_per_m_k": {"100 K": 0.225, "150 K": 0.287, "200 K": 0.332, "250 K": 0.365, "300 K": 0.39, "400 K": 0.425, "500 K": 0.447, "600 K": 0.461}}, "dielectric_response": {"method": "Perturbation theory in r²SCAN+rVV10 by our DFT code, on a shifted 2×2×2 mesh, with the ions' part from the harmonic modes at Γ. One soft mode can dominate that part in a cell.", "known_error": "These weren't themselves checked against measurements. In 356 oxide cells both constants were a median 2% above those of a method in VASP, whose static constant erred by about 25% against measured oxides. That one was 1.6 to 1.8 times too high for five of nine films with much La or Zr, and only 0.4 to 0.6 of the four highest measured constants, those of Nb₂O₅, SrTa₂O₆, LaLuO₃ and a bismuth borate.", "electronic_dielectric_constant": 3.37, "static_dielectric_constant": 11.4, "mean_born_charges_e": {"O": -2.01, "Pb": 2.73, "Si": 3.31}}, "run_times": ["r²SCAN+rVV10 relaxation, perturbation theory with a field and Allen–Feldman sums in our DFT code (100 atoms): 784 s on 16 vCPUs (AMD EPYC)."]}